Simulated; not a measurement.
{"formula": "InAl2Sb3", "space_group": "Cc", "property": "large polarons", "method": {"name": "r²SCAN+rVV10, by Fröhlich's model and Feynman's solution of it, from the band masses, the Born charges and the vibrations at Γ, with the response to a field in r²SCAN", "program": "dft", "known_error": "In our tests on six simple semiconductors and halides, the electrons' coupling lay within 20% of the value that follows from measurements in five (listed by Devreese, arXiv:cond-mat/0004497) and was half of it in CuCl (whose measured phonon we took from memory), and holes, edges of d or f bands and compounds of Pb, Bi or Po weren't tested."}, "notes": ["Spin–orbit coupling is left out. Where an edge is made of the levels of In or Sb, other than s levels, it can change that carrier's mass severalfold, and the other values change with the mass.", "Masses are in electron masses, at the polar phonons' energy from each band edge, and α is the Fröhlich coupling. The model leaves out short-range forces, which can trap a carrier whatever its α.", "Here k is in the reciprocal vectors of the cell that is given.", "The remaining notes are on the crystal's structure and ground state.", "The gap in r²SCAN+rVV10 is typically 20 to 30% too narrow, by our tests.", "With spin–orbit coupling a gap in r²SCAN+rVV10 is usually too narrow, so it needn't be nearer the real one than the gap without."], "caution": "Some of these results are doubtful; see the notes after them.", "values": {"electron_frohlich_coupling": null, "electron_polaron_binding_meV": null, "electron_polaron_mass_m_e": null, "hole_frohlich_coupling": 0.152, "hole_polaron_binding_meV": 4.4, "hole_polaron_mass_m_e": 0.37, "mean_longitudinal_polar_phonon_meV": 29}, "structure": {"cell": {"a": 7.675, "b": 13.308, "c": 7.675, "beta": 109.31}, "sites": [["In", "4a", 0, 0.0856, 0], ["Al", "4a", 0.0003, 0.253, 0.5006], ["Al", "4a", 0.0006, 0.4171, 1.0001], ["Sb", "4a", 0.1111, 0.4177, 0.3686], ["Sb", "4a", 0.1311, 0.2583, 0.8701], ["Sb", "4a", 0.1344, 0.0909, 0.3869]], "relaxed_in": "r²SCAN+rVV10", "starting_structure": "a calculated one from the Alexandria database"}, "ground_state": {"method": "r²SCAN+rVV10", "program": "dft", "energy_above_hull_meV_per_atom": 1, "magnetic_order": "none"}, "notes_on_the_results": {"notes": ["ε∞ is 11.30 and ε₀ is 12.9, and 1/ε∞ − 1/ε₀, as a mean over directions, is 0.0109. The longitudinal polar modes that screen most lie between 11 and 40 meV. One mean stands for them only roughly.", "Electrons, at Γ: the conductivity mass is 0.17, and α uses ⟨√m⟩² = 0.20. Summed over the polar modes, α is 0.11, and with a mean phonon of 29 meV the length √(ħ/2mω) is 25.8 Å. The polaron is bound by 3.1 meV, and its mass is 0.17. With the band's anisotropy, the coupling is taken to add to the polaron's mass as α = 0.13 would in a round band. By direction and band, the masses run from about 0.12 to 1.0 or more, so one mass stands for them only roughly. None of these numbers for the electrons counts as a value, since in r²SCAN+rVV10 another valley at the zone-boundary point k = (0.5, 0.5, −0.5), or a flat stretch of the band, lies within 0.05 eV of their edge, and the model leaves that out.", "Holes, at Γ: the conductivity mass is 0.36, and α uses ⟨√m⟩² = 0.39, over 3 bands. Summed over the polar modes, α is 0.15, and with a mean phonon of 29 meV the length √(ħ/2mω) is 18.4 Å. The polaron is bound by 4.4 meV, and its mass is 0.37. By direction and band, the masses run from about 0.069 to 1.6 or more, so one mass stands for them only roughly.", "With so narrow a calculated gap, ε∞ and a light band's mass can be far off, and the polarons' values with them."]}, "run_times": {"this_property": ["r²SCAN+rVV10 finite-difference Γ-point phonons with their ground state (12 atoms, 4×4×4 k-mesh): 2.7 min on 16 vCPUs (AMD EPYC).", "r²SCAN DFPT permittivity and Born charges with their ground state (12 atoms, 4×4×4 k-mesh, 6×6×6 k-mesh for the density and further k-points of its own for the field's response): 3.2 min on 16 vCPUs (AMD EPYC).", "r²SCAN+rVV10 single point with band energies, 3 runs (12 atoms, 3×3×3 k-mesh): from 9 s (bands at 27 k-points) to 54 s (bands at 105 k-points) on 16 vCPUs (AMD EPYC), summing to 75 s.", "r²SCAN+rVV10 single point with band energies (12 atoms, 3×3×3 k-mesh, bands at 15 k-points): 17 s on 4 vCPUs (AMD EPYC).", "Together these used 1.9 vCPU-hours."]}}